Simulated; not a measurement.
{"formula": "Ac2CdN2Br2", "space_group": "C2/m", "property": "spin–orbit splittings at the band edges", "method": {"name": "r²SCAN with spin–orbit coupling", "program": "dft", "known_error": "In our tests on 11 semiconductors with no atom heavier than tellurium, r²SCAN's split-off energies were typically 5% under the measured ones (in Carrier and Wei, arXiv:cond-mat/0403409), while its gaps are usually too narrow, and its spin splittings have had only one test against measurement (Sakano et al., arXiv:1205.3005)."}, "notes": ["The bands, and so the gap, were made self-consistent with spin–orbit coupling, with no atom moved.", "The crystal has an inversion, which with time reversal keeps every level twofold, so no band's spins are split.", "Coordinates of k are in the reciprocal axes of the conventional cell.", "The remaining notes are on the crystal's structure and ground state.", "The gap in r²SCAN+rVV10 is typically 20 to 30% too narrow, by our tests."], "values": {"r²SCAN_gap_without_the_coupling_eV": 2.92, "r²SCAN_gap_with_the_coupling_eV": 2.88, "valence_top_at": "zone-boundary point k = (0.5, 0.5, −0.5)", "conduction_bottom_at": "Γ", "valence_spin_splitting_meV": 0, "valence_spin_splitting_coefficient_α_eV_Å": 0, "conduction_spin_splitting_meV": 0, "conduction_spin_splitting_coefficient_α_eV_Å": 0}, "structure": {"cell": {"a": 12.157, "b": 4.095, "c": 8.272, "beta": 121.5}, "sites": [["Cd", "2a", 0, 0, 0], ["Ac", "4i", 0.1954, 0, 0.7738], ["N", "4i", 0.1871, 0, 0.0665], ["Br", "4i", 0.4191, 0, 0.6276]], "relaxed_in": "r²SCAN+rVV10", "starting_structure": "a calculated one from the Alexandria database"}, "ground_state": {"method": "r²SCAN+rVV10", "program": "dft", "energy_above_hull_meV_per_atom": 12, "magnetic_order": "none"}, "notes_on_the_results": {"notes": ["Without the coupling, neither edge is a threefold level that lies clear of the other bands, so no split-off energy is given."]}, "run_times": {"this_property": ["r²SCAN single point, 2 runs (7 atoms): 8 s (60 k-points) and 20 s (216 k-points) on 4 vCPUs (Intel Xeon).", "r²SCAN single point with band energies, 3 runs (7 atoms, 60 k-points): from 13 s (bands at 15 k-points) to 28 s (bands at 106 k-points) on 4 vCPUs (Intel Xeon), summing to 60 s.", "r²SCAN+SOC single point with band energies (7 atoms, 60 k-points, with a search for the band edges over many further k-points): 81 s on 16 vCPUs (AMD EPYC).", "Together these used 27 vCPU-minutes."]}}